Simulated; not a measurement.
{"formula": "Mg3Fe4V6O24", "space_group": "P-1", "property": "surface energy and band edges", "of": {"face": "(0 0 1)", "termination": "half a plane of O, with Fe at 0.15 Å beneath it as cut"}, "method": {"name": "r²SCAN+U (U = 2.5 eV on Fe and 1 eV on V) on a slab", "program": "dft"}, "notes": ["The cut leaves half of one plane on each side, and a face that ends in a whole plane can have very different values.", "The cut breaks 7.6 Fe–O (1.98 to 2.11 Å) and 3.8 Mg–O (2.04 Å) bonds per nm², for the two new faces together.", "With a U, the d or f electrons at a face may have several states, and no other was sought.", "The slab is bare and stoichiometric. A learned potential (PET-OMat) chose its cut and starting positions, from which r²SCAN+U relaxed it, with its middle held.", "The remaining notes are on the crystal's structure and ground state.", "In our tests on oxides, the gap in r²SCAN with a U missed measured ones by 0.5 eV on average, and was about as often too wide as too narrow.", "r²SCAN+U can choose the wrong magnetic order, or give one to a crystal that really has none."], "caution": "Some of these results are doubtful; see the notes after them.", "values": {"surface_energy_J_per_m2": null, "ionisation_energy_eV": null, "electron_affinity_eV": null}, "structure": {"cell": {"a": 6.657, "b": 8.053, "c": 9.738, "alpha": 105.12, "beta": 106.13, "gamma": 101.99}, "sites": [["Mg", "1a", 0, 0, 0], ["Mg", "2i", 0.2784, 0.7967, 0.2902], ["Fe", "2i", 0.0495, 0.7133, 0.5168], ["Fe", "2i", 0.3804, 0.4552, 0.1107], ["V", "2i", 0.0997, 0.5916, 0.8322], ["V", "2i", 0.225, 0.1559, 0.7739], ["V", "2i", 0.3953, 0.2271, 0.3707], ["O", "2i", 0.0123, 0.2142, 0.6666], ["O", "2i", 0.0692, 0.5518, 0.6421], ["O", "2i", 0.1194, 0.8017, 0.9141], ["O", "2i", 0.1313, 0.5357, 0.1527], ["O", "2i", 0.1866, 0.9384, 0.6922], ["O", "2i", 0.219, 0.1997, 0.9583], ["O", "2i", 0.2325, 0.2796, 0.4689], ["O", "2i", 0.2584, 0.0184, 0.2349], ["O", "2i", 0.332, 0.5361, 0.9225], ["O", "2i", 0.3589, 0.7692, 0.4995], ["O", "2i", 0.4425, 0.3753, 0.2789], ["O", "2i", 0.473, 0.2684, 0.7719]], "relaxed_in": "r²SCAN+U (U = 2.5 eV on Fe and 1 eV on V)", "starting_structure": "a calculated one from the Materials Project", "slab": {"atoms": 111, "thickness_A": 26.4, "surface_cell": {"a": 6.66, "b": 8.05, "gamma": 102.0}}}, "ground_state": {"method": "r²SCAN+U", "program": "dft", "energy_above_hull_meV_per_atom": 2, "magnetic_order": "antiferromagnetic"}, "notes_on_the_results": {"notes": ["More than 3.5 Å below the face, neighbouring atoms move 0.5 Å against each other as the slab relaxes, so it may no longer be a piece of this crystal. So its figures are unreliable, and none is given as a value."], "on_the_method": {"known_error": "None applies, since it gives no value."}}, "run_times": {"this_property": ["The learned potential PET-OMat, first guess at the structure, which DFT may not use (37 atoms): 11 s on 4 vCPUs (AMD EPYC).", "The learned potential PET-OMat, screening and relaxations of candidate slabs, 4 runs: from 3.0 min (at most 96 atoms, 1 face) to 22 min (at most 200 atoms, 9 faces) on 16 vCPUs, summing to 34 min.", "r²SCAN+U relaxation in a fixed cell, 5 runs (spin-polarised, cell with vacuum): from 68 s (74 atoms, 6 k-points, 6 steps) to 8.9 min (111 atoms, 6 k-points, 7 steps) on 16 vCPUs, summing to 25 min.", "r²SCAN+U relaxation in a fixed cell (222 atoms, 3 k-points, spin-polarised, cell with vacuum, 6 steps): 9.3 min on 32 vCPUs (Intel Xeon).", "r²SCAN+U single point, 11 runs (spin-polarised): from 22 s (74 atoms, 4 k-points, cell with vacuum) to 9.9 min (148 atoms, 4 k-points, cell with vacuum) on 16 vCPUs, summing to 31 min.", "r²SCAN+U single point with band energies, 4 runs (spin-polarised): from 31 s (37 atoms, 18 k-points, bands at 1 k-point) to 10 min (222 atoms, 4 k-points, bands at 11 k-points, cell with vacuum) on 16 vCPUs, summing to 20 min.", "HSE06 single point with band energies (37 atoms, 18 k-points, bands at 2 k-points, spin-polarised): 2.7 min on 16 vCPUs (AMD EPYC).", "HSE06 single point, 2 runs (spin-polarised, cell with vacuum): 2.6 min (74 atoms, 4 k-points) and 14 min (148 atoms, 2 k-points) on 16 vCPUs.", "Together these used 39 vCPU-hours.", "These runs were for 3 cuts of its faces together."]}}